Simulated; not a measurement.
{"formula": "Cu3Si", "space_group": "Pm-3m", "property": "electric field gradients and quadrupole couplings", "method": {"name": "r²SCAN", "program": "dft", "known_error": "In our tests on 74 crystals, 83 quadrupole couplings of various elements lay typically 10% from the measured ones, and within 25% four times in five, though small ones can be far off."}, "notes": ["The gradients are for atoms at rest. Vzz is the tensor's principal value of largest size. A coupling is the size of eQVzz/h, for the isotope's tabulated quadrupole moment Q (Stone, IAEA, INDC(NDS)-0833, 2021)."], "caution": "The crystal's structure or ground state is in some doubt; see the notes after the results.", "values": {"sites": {"Cu": {"Vzz_1e21_V_per_m2": -3.06, "asymmetry": 0.0, "Vzz_axis": "along ⟨100⟩", "isotope": "63Cu", "quadrupole_coupling_size_MHz": 16.3, "highest_NQR_line_MHz": 8.13}, "Si": {"Vzz_1e21_V_per_m2": 0.0}}}, "structure": {"cell": {"a": 3.596}, "sites": [["Cu", "3c", 0, 0.5, 0.5], ["Si", "1a", 0, 0, 0]], "relaxed_in": "r²SCAN", "starting_structure": "a calculated one from the Alexandria database"}, "ground_state": {"method": "r²SCAN", "program": "dft", "energy_above_hull_meV_per_atom": 36, "magnetic_order": "none"}, "notes_on_the_results": {"notes": ["Among the atoms of Cu, Vzz lies along 3 different directions.", "By Löwdin's projections, Cu's d orbitals hold 9.73 electrons, and dxy + dx²−y² − (dxz + dyz)/2 − dz² is −0.06, with z along the axis of Vzz. These counts move charge from anions to cations, so they compare only between sites with like neighbours, and to about 0.03 electron. A positive imbalance makes Vzz more positive, but uneven p orbitals, which aren't counted, often outweigh it.", "The remaining notes are on the crystal's structure and ground state.", "Another structure of this formula, one built by analogy in space group Pmmn, lies 24 meV per atom below the crystal."]}, "run_times": {"this_property": ["r²SCAN single point with electric field gradients, 2 runs (4 atoms): 6 s (8,788 k-points) and 13 s (21,296 k-points) on 4 vCPUs (AMD EPYC).", "r²SCAN single point (4 atoms, 4,394 k-points): 7 s on 4 vCPUs (AMD EPYC).", "Together these used 1.7 vCPU-minutes."]}}